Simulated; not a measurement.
{"formula": "Sc4SiS2", "space_group": "Cmcm", "property": "surface energy and work function", "of": {"face": "(0 0 1)", "termination": "half a plane of Sc, with S at 0.74 Å, Sc at 1.50 Å and ScSi at 3.04 Å beneath it as cut"}, "method": {"name": "r²SCAN on a slab", "program": "dft", "known_error": "In our r²SCAN tests, work functions were 0.2 eV too low on average and up to 0.7 (37 faces of 16 crystals), and five elements' mean surface energies within 21% of measurement; compounds' are untested."}, "notes": ["The surface stress is rough: in our test on one face of a metal, it went from 0.8 to 1.9 N/m with the mesh and the thickness.", "The cut leaves half of one plane on each side, and a face that ends in a whole plane can have very different values.", "The cut breaks 31.5 Sc–Sc (3.58 to 3.62 Å), 18.0 Sc–S (2.49 to 2.57 Å) and 4.5 Sc–Si (3.30 Å) bonds per nm², for the two new faces together.", "The slab is bare and stoichiometric. A learned potential (PET-OMat) chose its cut and starting positions, from which r²SCAN relaxed it. A reconstruction may have been missed, and no other thickness was tried."], "structure": {"cell": {"a": 3.715, "b": 11.956, "c": 12.155}, "sites": [["Sc", "4a", 0, 0, 0], ["Sc", "4c", 0, 0.4469, 0.25], ["Sc", "8f", 0, 0.2728, 0.6237], ["Si", "4c", 0, 0.108, 0.25], ["S", "8f", 0, 0.3643, 0.0608]], "relaxed_in": "r²SCAN", "starting_structure": "a calculated one from the Alexandria database", "slab": {"atoms": 28, "thickness_A": 12.2, "surface_cell": {"a": 3.71, "b": 11.96, "gamma": 90.0}}}, "values": {"surface_energy_J_per_m2": 1.21, "work_function_eV": 3.6, "tensile_surface_stress_averaged_over_directions_N_per_m": 1.3, "outer_atoms_move_out_from_slab_middle_A": {"Sc": -0.61}}, "ground_state": {"method": "r²SCAN", "program": "dft", "energy_above_hull_meV_per_atom": 35, "magnetic_order": "none"}, "notes_on_the_results": {"notes": ["Another cut of this face gives 1.39 J/m², as the mean of its two sides.", "Another cut of this face gives 1.31 J/m²."]}, "run_times": {"this_property": ["The learned potential PET-OMat, first guess at the structure, which DFT may not use (14 atoms): 10 s on 4 vCPUs (AMD EPYC).", "The learned potential PET-OMat, screening and relaxations of candidate slabs, 3 runs (at most 112 atoms): from 42 s (1 face) to 5.7 min (14 faces) on 16 vCPUs, summing to 7.4 min.", "r²SCAN relaxation in a fixed cell (56 atoms, 15 k-points, cell with vacuum, 6 steps): 51 s on 16 vCPUs (AMD EPYC).", "r²SCAN single point, 2 runs: 20 s (14 atoms, 840 k-points) and 56 s (56 atoms, 35 k-points, cell with vacuum) on 16 vCPUs (AMD EPYC).", "r²SCAN relaxation in a fixed cell, 4 runs (cell with vacuum): from 38 s (14 atoms, 60 k-points, 5 steps) to 2.4 min (84 atoms, 12 k-points, 5 steps) on 16 vCPUs (Intel Xeon), summing to 5.9 min.", "r²SCAN single point, 7 runs: from 21 s (28 atoms, 75 k-points, cell with vacuum) to 66 s (28 atoms, 450 k-points) on 16 vCPUs, summing to 5.4 min.", "Together these used 5.5 vCPU-hours.", "These runs were for 5 cuts of its faces together."]}}